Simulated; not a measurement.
{"title": "HCl replacing OH on (*Si)₂(*SiH)Si(OH), on Si(100)-(2×1), with one OH and one H on each dimer, and every OH on the same side of the row", "sort": "exchange of an end group", "process": "chemical etching, by neutral molecules or atoms in a vacuum, with no ions, light or solvent", "equation": "(*Si)₂(*SiH)Si(OH) + HCl(g) → (*Si)₂(*SiH)SiCl + H₂O(g)", "notation": "A star marks an atom that is bound to the rest of the solid, a dot a dangling bond, and (g) one molecule or atom in the gas.", "surface": "Si(100)-(2×1), with one OH and one H on each dimer, and every OH on the same side of the row.", "molecules": ["HCl, hydrogen chloride"], "series": [{"series": "A molecule breaks one of a surface atom's bonds (the proton's relay: none; the surface: Si(100)-(2×1), with one OH and one H on each dimer, and every OH on the same side of the row; the site: 1; the bond: to OH; the atom's end groups: (OH); the atom's bonds to the solid: 3)", "what_changes": "the etchant", "here": "HCl"}, {"series": "A molecule breaks one of a surface atom's bonds (the etchant: HCl; the proton's relay: none; the atom's end groups: (OH); the atom's bonds to the solid: 3; the kind of bond: an end group's)", "what_changes": "the surface and its site", "here": "Si(100)-(2×1), with one OH and one H on each dimer, and every OH on the same side of the row; site 1; (*Si)₂(*SiH)Si(OH); bond to OH"}], "method": {"slab": "The slab was cut from the bulk crystal, with 7 atomic layers and an H-capped back. The lowest 2 layers and their H are held. The best arrangements from annealing with the learned potential PET-MAD-S were at most 0.01 eV lower in DFT. For this record DFT relaxed all but the 32 held atoms of the slab's 84 (Si₅₆H₂₄O₄), in a periodic cell of 10.87 by 10.87 Å at 90° (1.18 nm²) that is 27.5 Å high.", "dft": "Plane-wave PAW DFT, with a cutoff of 540 eV (around which the plane waves fade out), a 2×2 mesh of k-points shifted from Γ by 0.5 and 0.5 of a step, Gaussian smearing of 0.01 eV and a dipole correction. Each gas is one molecule in a box, at the same cutoff. Structures were converged on r²SCAN+rVV10's own forces, to 0.03 eV/Å unless a doubt says otherwise, by our optimiser, in which a learned potential only chooses the next point. Each energy is then a single point with a search for lower electronic states, magnetic ones included. The values in HSE06-D3(BJ), rev-vdW-DF2, RPBE and ωB97M-V are such single points on r²SCAN+rVV10's structures, and not those methods' own minima or saddles. RPBE has no dispersion term, so can put a state that dispersion binds, as it does a large adsorbed molecule, far too high.", "search": "Paths were searched with the potential PET-MAD (PET-MAD-S 1.6, learned from r²SCAN without spin), with D3(BJ) added. From 1 choice of reacting atoms it relaxed 163 poses with the bonds half made, tried to climb from 14 of them to saddles, and drove the bonds from 16 other starts, and found 28 paths, repeats included. 3 of the lowest paths were then tried in DFT. The record gives one that runs downhill from the gas if there is one, and otherwise the lowest, preferring those without side reactions. Each saddle has a negative curvature in DFT, and was followed down on both sides. A lower path, or another reaction altogether, may exist. Any barrier between the gas and the path's start wasn't searched for in DFT. Beside those counts, a second search from 27 new starts, with another learned potential, offered DFT one further path. The lowest product was also sought by a second search, from new starts.", "clusters": "A value “on a cluster” is the slab's in ωB97M-V, plus the named method's less ωB97M-V's on H11ClOSi4, which is cut from each structure around the reacting atoms, with H on its 8 cut bonds. A gas is its own cluster. Those runs are the DFT code's, all-electron and scalar-relativistic, with the functionals in x2c-TZVPPall with added diffuse functions, and with no counterpoise correction. CCSD(T) is on restricted Hartree–Fock orbitals, with a frozen core and frozen natural orbitals, in x2c-TZVPPall, and MP2 adds the step to x2c-QZVPPall with diffuse functions, without extrapolating. Whatever the cluster leaves out, such as most of a molecule's binding by dispersion, stays the hybrid's. As a test of the cut, the change from r²SCAN+rVV10 to ωB97M-V in the barrier differs by 0.01 eV between cluster and slab, or 2% of that value.", "zero_point_terms": "They are harmonic, from the vibrations of 9 atoms at and around the reacting bonds, with all the others held.", "warnings": "The optimiser's points go through the program's interface for dynamics, which can warn of a trajectory's energy whenever the search jumps to an unrelated structure. A real change of electronic state at a given structure shows against its single point, and is then listed as a doubt."}, "known_errors": ["Where 17 saddles from the same search were set against experiments, mostly for small molecules on silicon and metals, r²SCAN+rVV10's energy from the gas was off by 0.38 eV on average (70% of their mean size), and too low in 16. Against seven measured activation energies of eliminations from silanes, halodisilanes and germanes in the gas, r²SCAN+rVV10 with zero-point terms was off by 0.18 eV on average (8%), and missed our mark on the changes between like reactions (0.28 eV off, or about 100% of their mean size). On those molecules ωB97M-V (7%) and CCSD(T) (5%) met our marks. The highest step of one atom's removal didn't predict the measured activation energies of eight whole etches of Si and SiO₂, and missed our mark. Three of those, all by halogens or their atoms, had a stage for which no path to a stable product was found, and the other five were off by 0.8 eV on average (about 80%).", "In a random 44 steps with a whole barrier, a harder search from another seed moved that by a mean 0.04 eV (3%), and lowered no highest saddle by over 0.05 eV, but in two it found only a barrier 0.3 or 0.5 eV (5 or 48%) higher. Of eight with a partial or stray path, it lowered one by 1.05 eV (75% of those barriers' mean). Of 11 with no barrier, it gave a saddle in one. ", "Energies are electronic ones, extrapolated to no smearing, with no zero-point, thermal or entropy terms and no spin–orbit coupling. They hold for this slab and coverage, and the slab's size wasn't varied for this case."], "reacting_bonds": {"mechanism_searched": "The reacting Si atom gains Cl, and the O atom from which it parts gains H.", "site_and_mechanism": "directly", "bonds_to_form": ["Si49–Cl85", "O73–H86"], "bonds_to_break": ["Cl85–H86", "Si49–O73"]}, "outcome": "One saddle was found on the path.", "values": [{"quantity": "barrier", "definition": "The energy of the saddle less that of the path's start.", "eV": {"r²SCAN+rVV10": 0.59, "CCSD(T) on a cluster": 0.65, "HSE06-D3(BJ)": 0.58, "rev-vdW-DF2": 0.53, "RPBE": 0.71, "ωB97M-V": 0.53}, "agreement": "The slab's 4 methods with dispersion span 0.06 eV, or 10% of r²SCAN+rVV10's value.", "zero_point_term_to_add_eV": {"r²SCAN+rVV10": 0.09}}, {"quantity": "saddle's energy from the gas", "definition": "The energy of the saddle less that of the reactants apart. It's negative where the saddle lies below the gas's level.", "eV": {"r²SCAN+rVV10": 0.06, "CCSD(T) on a cluster": 0.23, "HSE06-D3(BJ)": 0.06, "rev-vdW-DF2": 0.02, "RPBE": 0.55, "ωB97M-V": 0.1}, "agreement": "The slab's 4 methods with dispersion agree on the sign, and span 0.08 eV. RPBE, without dispersion, has the same sign as r²SCAN+rVV10.", "zero_point_term_to_add_eV": {"r²SCAN+rVV10": 0.15}}, {"quantity": "reverse barrier", "definition": "The energy of the saddle less that of the path's end.", "eV": {"r²SCAN+rVV10": 0.74, "CCSD(T) on a cluster": 0.89, "HSE06-D3(BJ)": 0.79, "rev-vdW-DF2": 0.67, "RPBE": 0.73, "ωB97M-V": 0.8}, "agreement": "The slab's 4 methods with dispersion span 0.13 eV, or 18% of r²SCAN+rVV10's value.", "zero_point_term_to_add_eV": {"r²SCAN+rVV10": 0.01}}, {"quantity": "adsorption energy", "definition": "The energy of the path's start less that of the reactants apart. It's negative where the gas binds, before it reacts. Only places near the reacting sites were searched.", "eV": {"r²SCAN+rVV10": -0.52, "CCSD(T) on a cluster": -0.42, "HSE06-D3(BJ)": -0.52, "rev-vdW-DF2": -0.51, "RPBE": -0.15, "ωB97M-V": -0.44}, "agreement": "The slab's 4 methods with dispersion agree on the sign, and span 0.08 eV, or 15% of r²SCAN+rVV10's value. RPBE, without dispersion, has the same sign as r²SCAN+rVV10.", "zero_point_term_to_add_eV": {"r²SCAN+rVV10": 0.06}}, {"quantity": "reaction energy", "definition": "The energy of the products apart less that of the reactants apart. It's negative where the step releases energy. The surface after was relaxed from this path's end, and may not be in its lowest form.", "eV": {"r²SCAN+rVV10": -0.19, "CCSD(T) on a cluster": -0.19, "HSE06-D3(BJ)": -0.29, "rev-vdW-DF2": -0.21, "RPBE": -0.2, "ωB97M-V": -0.21}, "agreement": "The slab's 4 methods with dispersion agree on the sign, and span 0.10 eV, or 53% of r²SCAN+rVV10's value. RPBE, without dispersion, has the same sign as r²SCAN+rVV10.", "zero_point_term_to_add_eV": {"r²SCAN+rVV10": 0.06}}, {"quantity": "reaction energy before anything leaves", "definition": "The energy of the path's end less that of the reactants apart.", "eV": {"r²SCAN+rVV10": -0.67, "CCSD(T) on a cluster": -0.66, "HSE06-D3(BJ)": -0.73, "rev-vdW-DF2": -0.65, "RPBE": -0.17, "ωB97M-V": -0.71}, "agreement": "The slab's 4 methods with dispersion agree on the sign, and span 0.08 eV, or 12% of r²SCAN+rVV10's value. RPBE, without dispersion, has the same sign as r²SCAN+rVV10.", "zero_point_term_to_add_eV": {"r²SCAN+rVV10": 0.15}}, {"quantity": "desorption energy of what leaves", "definition": "The energy of the products apart less that of the path's end. It includes the surface's relaxation afterwards, and no barrier to it was searched for.", "eV": {"r²SCAN+rVV10": 0.48, "CCSD(T) on a cluster": 0.47, "HSE06-D3(BJ)": 0.43, "rev-vdW-DF2": 0.44, "RPBE": -0.02, "ωB97M-V": 0.5}, "agreement": "The slab's 4 methods with dispersion agree on the sign, and span 0.07 eV, or 15% of r²SCAN+rVV10's value.", "zero_point_term_to_add_eV": {"r²SCAN+rVV10": -0.09}}], "rate_constants": {"about": "log₁₀ of rates in s⁻¹ over one saddle at one site, by harmonic transition-state theory. Each takes its method's energies, and r²SCAN+rVV10's quantum vibrations of the atoms that the zero-point terms cover, with those under 50 cm⁻¹ raised to that. The spread is that of the methods with dispersion. It isn't the whole error, since tunnelling, other paths, anharmonic motion and the other atoms' entropy are left out. None is given where a barrier is too low for the theory, or from a molecule that the method binds by under 3kT. They haven't been checked against measurements, and aren't rates of growth or etching.", "tables": [{"of": "From the gas over the saddle. It's for a free site and an ideal gas at 1 Torr, and holds while adsorbed molecules mostly desorb again. None is given where they would mostly fill the site.", "rates": [{"celsius": 25, "log10_per_second": {"r²SCAN+rVV10": -1.3, "CCSD(T) on a cluster": -4.1, "HSE06-D3(BJ)": -1.2, "rev-vdW-DF2": -0.6, "RPBE": -9.6, "ωB97M-V": -1.9}, "spread_in_decades": 3.5}, {"celsius": 250, "log10_per_second": {"r²SCAN+rVV10": 0.1, "CCSD(T) on a cluster": -1.4, "HSE06-D3(BJ)": 0.2, "rev-vdW-DF2": 0.5, "RPBE": -4.6, "ωB97M-V": -0.2}, "spread_in_decades": 1.9}, {"celsius": 600, "log10_per_second": {"r²SCAN+rVV10": 1.0, "CCSD(T) on a cluster": 0.0, "HSE06-D3(BJ)": 1.0, "rev-vdW-DF2": 1.2, "RPBE": -1.9, "ωB97M-V": 0.8}, "spread_in_decades": 1.2}]}, {"of": "From the path's start over the saddle. The molecule can desorb instead, so this doesn't rank gases by how readily they react.", "rates": [{"celsius": 25, "log10_per_second": {"r²SCAN+rVV10": 0.7, "CCSD(T) on a cluster": -0.3, "HSE06-D3(BJ)": 0.9, "rev-vdW-DF2": 1.7, "RPBE": -1.3, "ωB97M-V": 1.6}, "spread_in_decades": 2.0}, {"celsius": 250, "log10_per_second": {"r²SCAN+rVV10": 5.7, "CCSD(T) on a cluster": 5.1, "HSE06-D3(BJ)": 5.8, "rev-vdW-DF2": 6.2, "RPBE": null, "ωB97M-V": 6.2}, "spread_in_decades": 1.1}, {"celsius": 600, "log10_per_second": {"r²SCAN+rVV10": 8.3, "CCSD(T) on a cluster": 8.0, "HSE06-D3(BJ)": 8.4, "rev-vdW-DF2": 8.6, "RPBE": null, "ωB97M-V": 8.6}, "spread_in_decades": 0.6}]}, {"of": "Backwards from the path's end over the saddle. The molecule can desorb instead, so this doesn't rank gases by how readily they react.", "rates": [{"celsius": 25, "log10_per_second": {"r²SCAN+rVV10": -0.6, "CCSD(T) on a cluster": -3.2, "HSE06-D3(BJ)": -1.5, "rev-vdW-DF2": 0.5, "RPBE": null, "ωB97M-V": -1.8}, "spread_in_decades": 3.7}, {"celsius": 250, "log10_per_second": {"r²SCAN+rVV10": 4.7, "CCSD(T) on a cluster": 3.2, "HSE06-D3(BJ)": 4.2, "rev-vdW-DF2": 5.3, "RPBE": null, "ωB97M-V": 4.0}, "spread_in_decades": 2.1}, {"celsius": 600, "log10_per_second": {"r²SCAN+rVV10": 7.5, "CCSD(T) on a cluster": 6.6, "HSE06-D3(BJ)": 7.2, "rev-vdW-DF2": 7.9, "RPBE": null, "ωB97M-V": 7.1}, "spread_in_decades": 1.3}]}]}, "notes": ["A separate search over sites and conformers found no product of this equation alone that lies more than 0.05 eV below this path's."], "states": {"about": "All of these are r²SCAN+rVV10's, unless a key names another method. An atom's number is its place in the cell, and a bonded neighbour is any atom within about 1.3 times the sum of the covalent radii, which at a saddle can be a mere contact. Energies count from the surface before the step, with any arriving gas far away. An imaginary wavenumber is from DFT's curvature along a direction that the optimiser's model gave, so its size is a lower limit. Stiff vibrations are the harmonic ones above 1300 cm⁻¹, of the atoms around the reacting bonds alone. Bader's charges are left out where their basins were doubtful, and on a slab with covalent bonds between like atoms, where their signs can mislead. Löwdin's are on another scale, and are too positive by the electrons that their orbitals miss, as their mean shows. A slab's gap and edges are those of the whole thin slab at its k-points, surface states and underside included, so they aren't the material's own. Those points omit Γ, so they can overstate even the slab's gap, and serve only to compare states. Where a molecule has no bound empty level, its LUMO is a state of its box. The dipole is the whole cell's, and is positive where its positive end is on top.", "in_order": [{"state": "the surface before the step", "is": "a minimum", "lengths_Å": {"Si49–O73": 1.67}, "stiff_vibrations_per_cm": [2147, 3814], "bonded_neighbours_Å": {"Si49": "O73 1.67, Si48 2.35, Si41 2.36, Si52 2.42", "O73": "H74 0.96, Si49 1.67"}, "loewdin_charges_e": {"Si49": 0.62, "O73": -0.75, "mean of all atoms": 0.04}, "gap_eV": {"r²SCAN+rVV10": 1.54, "HSE06-D3(BJ)": 1.99}, "band_edges_from_the_vacuum_eV": {"r²SCAN+rVV10": {"highest_filled": -4.92, "lowest_empty": -3.38}, "HSE06-D3(BJ)": {"highest_filled": -5.22, "lowest_empty": -3.23}}, "dipole_e_Å": 0.22}, {"state": "the arriving gas", "is": "a molecule of HCl", "lengths_Å": {"Cl85–H86": 1.28}, "stiff_vibrations_per_cm": [2974], "bonded_neighbours_Å": {"Cl85": "H86 1.28", "H86": "Cl85 1.28"}, "loewdin_charges_e": {"Cl85": -0.19, "H86": 0.28, "mean of all atoms": 0.05}, "homo_lumo_gap_eV": {"r²SCAN+rVV10": 7.77, "HSE06-D3(BJ)": 8.29}}, {"state": "the path's start", "is": "a minimum", "energy_eV": -0.52, "lengths_Å": {"Si49–Cl85": 3.86, "O73–H86": 1.57, "Cl85–H86": 1.35, "Si49–O73": 1.7}, "stiff_vibrations_per_cm": [2056, 2163, 3708], "bonded_neighbours_Å": {"Si49": "O73 1.70, Si41 2.34, Si48 2.36, Si52 2.42", "O73": "H74 0.97, Si49 1.70", "Cl85": "H86 1.35", "H86": "Cl85 1.35"}, "loewdin_charges_e": {"Si49": 0.57, "O73": -0.7, "Cl85": -0.27, "H86": 0.27, "mean of all atoms": 0.04}, "gap_eV": {"r²SCAN+rVV10": 1.55, "HSE06-D3(BJ)": 2.0}, "dipole_e_Å": -0.02}, {"state": "the saddle", "is": "a saddle", "energy_eV": 0.06, "lengths_Å": {"Si49–Cl85": 2.3, "O73–H86": 0.97, "Cl85–H86": 2.34, "Si49–O73": 2.19}, "angles_deg": {"H86–Cl85–Si49": 70, "O73–Si49–Cl85": 76, "Cl85–H86–O73": 107, "Si49–O73–H86": 107}, "imaginary_wavenumber_per_cm": 121, "stiff_vibrations_per_cm": [1642, 2167, 3320, 3723], "bonded_neighbours_Å": {"Si49": "O73 2.19, Cl85 2.30, Si48 2.38, Si41 2.42, Si52 2.44", "O73": "H86 0.97, H74 0.99, Si49 2.19", "Cl85": "Si49 2.30", "H86": "O73 0.97"}, "loewdin_charges_e": {"Si49": 0.46, "O73": -0.63, "Cl85": -0.38, "H86": 0.42, "mean of all atoms": 0.04}, "gap_eV": {"r²SCAN+rVV10": 1.56, "HSE06-D3(BJ)": 2.0}, "dipole_e_Å": 0.24}, {"state": "the path's end", "is": "a minimum", "energy_eV": -0.67, "lengths_Å": {"Si49–Cl85": 2.13, "O73–H86": 0.96, "Cl85–H86": 2.41, "Si49–O73": 3.75}, "stiff_vibrations_per_cm": [1649, 2161, 3621, 3789], "bonded_neighbours_Å": {"Si49": "Cl85 2.13, Si48 2.35, Si41 2.36, Si52 2.40", "O73": "H86 0.96, H74 0.97", "Cl85": "Si49 2.13", "H86": "O73 0.96"}, "loewdin_charges_e": {"Si49": 0.35, "O73": -0.72, "Cl85": -0.27, "H86": 0.4, "mean of all atoms": 0.04}, "gap_eV": {"r²SCAN+rVV10": 1.56, "HSE06-D3(BJ)": 2.0}, "dipole_e_Å": 0.12}, {"state": "the surface after the step", "is": "a minimum", "lengths_Å": {"Si49–Cl85": 2.1}, "stiff_vibrations_per_cm": [2163], "bonded_neighbours_Å": {"Si49": "Cl85 2.10, Si48 2.35, Si41 2.36, Si52 2.41", "Cl85": "Si49 2.10"}, "loewdin_charges_e": {"Si49": 0.36, "Cl85": -0.26, "mean of all atoms": 0.04}, "gap_eV": {"r²SCAN+rVV10": 1.56, "HSE06-D3(BJ)": 2.0}, "band_edges_from_the_vacuum_eV": {"r²SCAN+rVV10": {"highest_filled": -5.23, "lowest_empty": -3.67}, "HSE06-D3(BJ)": {"highest_filled": -5.53, "lowest_empty": -3.53}}, "dipole_e_Å": 0.02}, {"state": "the leaving gas", "is": "a molecule of H₂O", "lengths_Å": {"O73–H86": 0.96}, "stiff_vibrations_per_cm": [1642, 3809, 3913], "bonded_neighbours_Å": {"O73": "H86 0.96, H74 0.96", "H86": "O73 0.96"}, "loewdin_charges_e": {"O73": -0.73, "H86": 0.43, "mean of all atoms": 0.04}, "homo_lumo_gap_eV": {"r²SCAN+rVV10": 7.22, "HSE06-D3(BJ)": 7.97}}]}, "structures": {"about": "Positions in Å of the reacting groups and the atoms that hold them, with the vacuum along +z. The minima and saddles are r²SCAN+rVV10's. The slab is periodic in its plane, so two bonded atoms may be printed a cell apart.", "the path's start": "Si41 4.17 6.72 13.63; Si48 1.41 4.00 13.80; Si49 3.27 4.96 14.90; Si52 4.95 3.22 14.94; O73 2.92 5.52 16.46; H74 3.50 6.24 16.77; Cl85 2.32 3.32 18.26; H86 2.60 4.40 17.51", "the saddle": "Si41 4.14 6.65 13.67; Si48 1.42 4.02 13.78; Si49 3.21 4.92 15.07; Si52 4.97 3.24 14.95; O73 2.80 6.69 16.29; H74 3.62 7.23 16.44; Cl85 2.56 4.04 17.09; H86 2.50 6.38 17.16", "the path's end": "Si41 4.14 6.75 13.80; Si48 1.42 3.98 13.68; Si49 3.23 4.86 14.89; Si52 4.96 3.19 14.93; O73 2.78 8.33 16.24; H74 3.71 8.39 16.51; Cl85 2.60 5.14 16.90; H86 2.46 7.53 16.65"}, "run_times": ["search for the step's paths with the learned potential PET-MAD and D3(BJ) (86 atoms): 1,906 s on 16 vCPUs (AMD EPYC).", "starts for a second search with the learned potential PET-MAD and D3(BJ) (86 atoms): 278 s on 8 vCPUs (AMD EPYC).", "searches for saddles and their ends with a learned potential, and not DFT (86 atoms): 8 s on one shared H100.", "single points on a second search's paths with the learned potential PET-MAD and D3(BJ) (86 atoms): 49 s on 4 vCPUs (AMD EPYC).", "r²SCAN+rVV10 relaxation, with the learned potential PET-MAD choosing the steps, 7 runs (83 to 86 atoms): 33 to 145 s each on 16 vCPUs (AMD EPYC, Intel Xeon, Intel Xeon Platinum 8488C).", "r²SCAN+rVV10 single point, with a search for lower electronic states, 10 runs (83 to 86 atoms): 63 to 163 s each on 16 vCPUs (AMD EPYC, Intel Xeon Platinum 8259CL).", "r²SCAN+rVV10 relaxation of a molecule in the DFT code, with the learned potential PET-MAD choosing the steps, 2 runs (2 to 3 atoms): 11 to 16 s each on 8 vCPUs (AMD EPYC).", "r²SCAN+rVV10 single point of a molecule in the DFT code, with a search for lower electronic states, 2 runs (2 to 3 atoms): 15 to 30 s each on 8 vCPUs (AMD EPYC, Intel Xeon).", "r²SCAN+rVV10 search for saddles and their ends in the DFT code, with the learned potential PET-MAD choosing the steps (86 atoms): 303 s on 16 vCPUs (AMD EPYC).", "search for the lowest product with the learned potential PET-MAD and D3(BJ) (86 atoms): 213 s on 16 vCPUs (AMD EPYC).", "first guesses at the step's saddles with the learned potential PET-MAD and D3(BJ) (86 atoms): 169 s on 16 vCPUs (Intel Xeon).", "relaxations with a learned potential, and not DFT (83 atoms): 16 s on one shared H100.", "checks of the proposed structures with the learned potential PET-MAD and D3(BJ) (86 atoms): 21 s on 8 vCPUs (AMD EPYC).", "rev-vdW-DF2 single point of a molecule in the DFT code, with a search for lower electronic states, 2 runs (2 to 3 atoms): 11 to 12 s each on 8 vCPUs (AMD EPYC).", "RPBE single point of a molecule in the DFT code, with a search for lower electronic states, 2 runs (2 to 3 atoms): 6 s each on 8 vCPUs (AMD EPYC).", "HSE06-D3(BJ) single point of a molecule in the DFT code, with a search for lower electronic states, 2 runs (2 to 3 atoms): 10 to 14 s each on 8 vCPUs (AMD EPYC).", "ωB97M-V single point of a molecule in the DFT code, with a search for lower electronic states, 2 runs (2 to 3 atoms): 32 to 33 s each on 8 vCPUs (AMD EPYC).", "rev-vdW-DF2 single point, with a search for lower electronic states (84 atoms): 97 s on 16 vCPUs (Intel Xeon).", "RPBE single point, with a search for lower electronic states (84 atoms): 83 s on 16 vCPUs (Intel Xeon).", "HSE06-D3(BJ) single point, with a search for lower electronic states (84 atoms): 20 s on one H200.", "ωB97M-V single point, with a search for lower electronic states (84 atoms): 35 s on one H200.", "rev-vdW-DF2 single points on 4 structures in the DFT code, with a search for lower electronic states (86 atoms): 222 s on 16 vCPUs (AMD EPYC).", "RPBE single points on 4 structures in the DFT code, with a search for lower electronic states (86 atoms): 173 s on 16 vCPUs (AMD EPYC).", "HSE06-D3(BJ) single points on 4 structures in the DFT code, with a search for lower electronic states (86 atoms): 67 s on one H200.", "ωB97M-V single points on 4 structures in the DFT code, with a search for lower electronic states (86 atoms): 132 s on one H200.", "r²SCAN+rVV10 force constants by finite differences in the DFT code, 5 runs (83 to 86 atoms): 545 to 630 s each on 16 vCPUs (AMD EPYC, Intel Xeon).", "r²SCAN+rVV10 force constants by finite differences in the DFT code, 2 runs (2 to 3 atoms): 27 to 38 s each on 8 vCPUs (AMD EPYC).", "single points of a molecule or a capped cluster in HSE06-D3(BJ), ωB97M-V, r²SCAN+rVV10, in a triple-zeta basis, in the DFT code, 7 runs (2 to 17 atoms): 3 to 37 s each on 8 vCPUs (AMD EPYC, Intel Xeon).", "CCSD(T) of a molecule or a capped cluster in a triple-zeta basis, with MP2 in a quadruple-zeta one, in the DFT code, 4 runs (2 to 15 atoms): 3 to 58 s each on 8 vCPUs (AMD EPYC, Intel Xeon).", "CCSD(T) of a molecule or a capped cluster in a triple-zeta basis, with MP2 in a quadruple-zeta one, in the DFT code, 3 runs (17 atoms): 63 to 77 s each on 16 vCPUs (AMD EPYC)."]}